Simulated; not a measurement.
{"formula": "Al3O3N", "space_group": "Pnma", "property": "Seebeck coefficient against doping and temperature", "of": {"carriers": "electrons"}, "method": {"name": "Boltzmann equation at a constant relaxation time, on HSE06's bands with spin–orbit coupling, as our own script fitted them to its levels and r²SCAN's", "program": "The DFT code and BoltzTraP2 26.3.1", "known_error": "In our only tests with gaps over 1 eV in r²SCAN, on three oxides and TiCoSb, whose gaps reach 2.2 eV, it fell short of all 14 measured coefficients, typically by a third."}, "notes": ["BoltzTraP2 interpolated the bands from 171 k-points that symmetry leaves distinct, and misses further points near the edges by about 1 meV.", "Each mass is that of one parabolic band with as many electrons and the same conductivity or Seebeck coefficient.", "The values without an axis are for grains of all orientations side by side.", "While one sign of carrier conducts, the coefficient depends on how the relaxation time changes with energy, and not on its length. The second set of values has scattering in proportion to the density of states, which in doped crystals missed measurements by more, nearly always falling short, and sometimes had the wrong sign.", "The highest power factor is sought among the dopings of 10¹⁷ to 10²¹ per cm³ that give the coefficient the carriers' own sign, and leave the Fermi level within 0.5 eV of the gap.", "Doping only moves the Fermi level in the static crystal's bands, which is crude at 10²¹ per cm³. Phonon drag and polarons are left out, and whether the crystal can be so doped or so heated isn't calculated.", "The remaining notes are on the crystal's structure and ground state.", "The gap in r²SCAN is typically 20 to 30% too narrow, by our tests."], "caution": "Some of these results are doubtful; see the notes after them.", "structure": {"cell": {"a": 5.66, "b": 5.613, "c": 7.995}, "sites": [["Al", "4a", 0, 0, 0], ["Al", "4c", 0.007, 0.25, 0.3822], ["Al", "4c", 0.2499, 0.25, 0.7429], ["O", "4c", 0.2405, 0.25, 0.9876], ["O", "8d", 0.0017, 0.0134, 0.7539], ["N", "4c", 0.2729, 0.25, 0.5083]], "relaxed_in": "r²SCAN", "starting_structure": "a calculated one from the Alexandria database"}, "values": {"net_doping_per_cm3": [1e+18, 1e+19, 1e+20, 1e+21], "seebeck_coefficient_microvolt_per_K": {"300 K": [-366, -179, -52, null], "600 K": [-456, -262, -99, null], "900 K": [-510, -314, -136, null]}, "seebeck_coefficient_with_scattering_by_density_of_states_microvolt_per_K": {"300 K": [-317, -139, -32, null], "600 K": [-407, -216, -65, null], "900 K": [-459, -265, -95, null]}, "seebeck_coefficient_by_axis_microvolt_per_K": {"a": {"300 K": [-366, -179, -52, null], "600 K": [-456, -262, -98, null], "900 K": [-509, -313, -136, null]}, "b": {"300 K": [-366, -180, -52, null], "600 K": [-456, -262, -99, null], "900 K": [-510, -314, -137, null]}, "c": {"300 K": [-366, -179, -52, null], "600 K": [-456, -262, -99, null], "900 K": [-510, -314, -136, null]}}, "conductivity_over_relaxation_time_1e18_per_ohm_m_s": {"300 K": [0.075, 0.74, 7.0, null], "600 K": [0.073, 0.72, 6.9, null], "900 K": [0.071, 0.7, 6.8, null]}, "conductivity_over_relaxation_time_by_axis_1e18_per_ohm_m_s": {"a": {"300 K": [0.07, 0.7, 6.5, null], "600 K": [0.068, 0.68, 6.4, null], "900 K": [0.066, 0.66, 6.3, null]}, "b": {"300 K": [0.076, 0.75, 7.1, null], "600 K": [0.074, 0.73, 7.0, null], "900 K": [0.072, 0.72, 6.9, null]}, "c": {"300 K": [0.078, 0.78, 7.3, null], "600 K": [0.076, 0.76, 7.2, null], "900 K": [0.074, 0.74, 7.1, null]}}, "fermi_level_above_the_conduction_band_bottom_eV": {"300 K": [-0.04, 0.03, 0.2, null], "600 K": [-0.14, -0.02, 0.19, null], "900 K": [-0.27, -0.08, 0.17, null]}, "conductivity_mass_in_electron_masses": {"300 K": [0.38, 0.38, 0.4, null], "600 K": [0.39, 0.39, 0.41, null], "900 K": [0.4, 0.4, 0.42, null]}, "seebeck_mass_in_electron_masses": {"300 K": [0.37, 0.37, 0.38, null], "600 K": [0.37, 0.37, 0.38, null], "900 K": [0.38, 0.38, 0.38, null]}, "highest_power_factor_over_relaxation_time_1e10_W_per_m_K2_s": {"300 K": 2.5, "600 K": 7.0, "900 K": 13}, "doping_at_that_power_factor_per_cm3": {"300 K": 2e+19, "600 K": 5e+19, "900 K": 1e+20}, "seebeck_coefficient_at_that_power_factor_microvolt_per_K": {"300 K": -131, "600 K": -135, "900 K": -134}, "gap_of_these_bands_eV": 5.89}, "ground_state": {"method": "r²SCAN", "program": "dft", "energy_above_hull_meV_per_atom": 54, "magnetic_order": "none"}, "notes_on_the_results": {"notes": ["The bands are r²SCAN's, corrected by a fit to HSE06's own levels at 38 k-points. Near the edges the fit misses a point that is left out of it by about 1 meV, on average.", "The bands have a gap of 5.89 eV, against a gap of 5.05 eV in r²SCAN with spin–orbit coupling.", "Within 0.3 eV of their bottom, the conduction bands have minima at Γ (one valley).", "A null Seebeck coefficient at one doping is where the Fermi level would lie over 0.5 eV beyond the gap, which wasn't calculated."]}, "run_times": {"this_property": ["r²SCAN+SOC single point with band energies, 5 runs (28 atoms, 36 k-points): from 9 s (bands at 8 k-points) to 40 s (bands at 86 k-points) on 16 vCPUs (AMD EPYC), summing to 2.0 min.", "Gaussian-process model of a hybrid's correction to the bands, 3 runs: 1 to 2 s each on 4 vCPUs, summing to 4 s.", "HSE06+SOC single point with band energies, 3 runs (28 atoms, 3×3×3 k-mesh, light settings): from 83 s to 99 s (both of those: bands at 9 k-points) on 16 vCPUs (AMD EPYC), summing to 4.7 min.", "BoltzTraP2, band interpolation and Boltzmann transport (28 atoms, 9 bands, 171 irreducible k-points): 6 s on 4 vCPUs (AMD EPYC).", "BoltzTraP2, band interpolation and search for valleys (28 atoms, 9 bands, 171 irreducible k-points): 3 s on 4 vCPUs (AMD EPYC).", "Together these used 1.8 vCPU-hours."]}}